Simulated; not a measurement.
{"formula": "YScAg6", "space_group": "C2/m", "property": "plasma frequency and Fermi velocity", "method": {"name": "r²SCAN", "program": "The DFT code and BoltzTraP2 26.3.1", "known_error": "In our tests on 28 metals, its plasma frequencies missed the measured ones by 13% in the median and were mostly too high, most of all in the magnets Fe and FeSn, at 1.7 and 2.6 times the measured."}, "notes": ["BoltzTraP2 interpolated the bands from 2620 irreducible k-points. The sums over the Fermi surface are at 300 K, without spin–orbit coupling. The plasma frequency is Drude's, unscreened. All electrons are taken to have one mean free path λ, which isn't calculated. Correlations that make electrons heavier are left out."], "structure": {"cell": {"a": 9.284, "b": 4.318, "c": 8.595, "beta": 117.45}, "sites": [["Y", "2a", 0, 0, 0], ["Sc", "2c", 0, 0, 0.5], ["Ag", "4i", 0.2467, 0, 0.8637], ["Ag", "4i", 0.2523, 0, 0.3834], ["Ag", "4i", 0.4956, 0, 0.2557]], "relaxed_in": "r²SCAN", "starting_structure": "a calculated one from the Alexandria database"}, "values": {"plasma_frequency_eV": 4.64, "rms_fermi_velocity_1e5_m_per_s": 5.86, "resistivity_times_mean_free_path_1e-16_ohm_m2": 14.4, "lowest_plasma_frequency_eV": 3.64, "highest_plasma_frequency_eV": 5.14, "resistivity_times_mean_free_path_along_best_axis_1e-16_ohm_m2": 12.0, "resistivity_times_mean_free_path_along_worst_axis_1e-16_ohm_m2": 21.1}, "ground_state": {"method": "r²SCAN", "program": "dft", "energy_above_hull_meV_per_atom": 57, "magnetic_order": "none"}, "notes_on_the_results": {"notes": ["The plasma frequency is 5.14 eV along b, 5.00 along c and 3.64 normal to the bc plane, with a root mean square of 4.64. On their own k-mesh, these sums have 0.46 states per eV and atom at the Fermi level.", "The resistivity times λ is 12.0 × 10⁻¹⁶ Ω m² along b, 12.9 along c and 21.1 normal to the bc plane, with a harmonic mean of 14.4."]}, "run_times": {"this_property": ["r²SCAN single point with band energies, 9 runs (8 atoms, 288 k-points): from 9 s (bands at 134 k-points) to 23 s (bands at 320 k-points) on 16 vCPUs (AMD EPYC), summing to 2.5 min.", "BoltzTraP2, band interpolation and Boltzmann transport, 4 runs (8 atoms, 6 bands): from 7 s (134 irreducible k-points) to 59 s (2,620 irreducible k-points) on 4 vCPUs (AMD EPYC), summing to 90 s.", "Together these used 46 vCPU-minutes."]}}